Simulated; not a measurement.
{"formula": "C16H17NO5", "space_group": "P-1", "property": "electric field gradients and quadrupole couplings", "method": {"name": "r²SCAN+rVV10", "program": "dft", "known_error": "In our tests on 74 crystals, 83 quadrupole couplings of various elements lay typically 10% from the measured ones, and within 25% four times in five, though small ones can be far off."}, "notes": ["The gradients are for atoms at rest. Vzz is the tensor's principal value of largest size. A coupling is the size of eQVzz/h, for the isotope's tabulated quadrupole moment Q (Stone, IAEA, INDC(NDS)-0833, 2021). A site's number counts its element's sites in the structure's order.", "Our tests had no ²H, and no ¹⁴N in a molecule. Where water or a CH₃, NH₃ or NH₄ group turns, a measured coupling is an average, and can be far smaller.", "The remaining notes are on the crystal's structure and ground state.", "In a crystal of molecules, the gap in r²SCAN+rVV10 was typically 35 to 45% narrower than by G₀W₀ in our tests."], "caution": "Some of these results are doubtful; see the notes after them.", "structure": {"cell": {"a": 3.802, "b": 9.329, "c": 19.403, "alpha": 89.72, "beta": 80.72, "gamma": 88.41}, "sites": [["C", "2i", 0.0472, 0.3891, 0.1659], ["C", "2i", 0.0134, 0.6016, 0.9023], ["C", "2i", 0.0175, 0.7385, 0.7976], ["C", "2i", 0.1445, 0.7189, 0.9337], ["C", "2i", 0.1433, 0.8562, 0.8282], ["C", "2i", 0.2076, 0.1802, 0.5144], ["C", "2i", 0.2118, 0.3286, 0.5162], ["C", "2i", 0.2104, 0.8463, 0.8965], ["C", "2i", 0.3065, 0.1025, 0.5695], ["C", "2i", 0.3274, 0.8155, 0.0358], ["C", "2i", 0.3151, 0.3955, 0.573], ["C", "2i", 0.3598, 0.7657, 0.1086], ["C", "2i", 0.455, 0.5857, 0.3175], ["C", "2i", 0.4644, 0.9388, 0.3216], ["C", "2i", 0.4189, 0.1672, 0.6267], ["C", "2i", 0.4234, 0.3192, 0.6285], ["H", "2i", 0.0411, 0.4955, 0.0674], ["H", "2i", 0.148, 0.4799, 0.1907], ["H", "2i", 0.1702, 0.3442, 0.289], ["H", "2i", 0.2175, 0.1667, 0.2843], ["H", "2i", 0.1319, 0.1254, 0.4701], ["H", "2i", 0.1004, 0.7384, 0.1378], ["H", "2i", 0.1381, 0.3916, 0.4735], ["H", "2i", 0.1842, 0.7614, 0.6918], ["H", "2i", 0.1418, 0.908, 0.037], ["H", "2i", 0.1922, 0.9553, 0.7993], ["H", "2i", 0.3502, 0.7613, 0.264], ["H", "2i", 0.3056, 0.9867, 0.5692], ["H", "2i", 0.32, 0.9369, 0.9194], ["H", "2i", 0.3201, 0.5112, 0.5755], ["H", "2i", 0.4146, 0.1534, 0.9933], ["H", "2i", 0.4655, 0.8503, 0.1373], ["H", "2i", 0.5375, 0.6714, 0.1068], ["O", "2i", 0.1971, 0.6989, 0.0007], ["O", "2i", 0.3505, 0.641, 0.263], ["O", "2i", 0.3479, 0.8957, 0.2675], ["O", "2i", 0.4535, 0.454, 0.327], ["O", "2i", 0.481, 0.0697, 0.3342], ["N", "2i", -0.0486, 0.7473, 0.7256]], "relaxed_in": "r²SCAN+rVV10", "starting_structure": "a measured one from the Crystallography Open Database"}, "values": {"sites": {"C1": {"Vzz_1e21_V_per_m2": 3.02, "asymmetry": 0.19}, "C2": {"Vzz_1e21_V_per_m2": 2.36, "asymmetry": 0.24}, "C3": {"Vzz_1e21_V_per_m2": -2.86, "asymmetry": 0.93}, "C4": {"Vzz_1e21_V_per_m2": -3.57, "asymmetry": 0.12}, "C5": {"Vzz_1e21_V_per_m2": 2.76, "asymmetry": 0.09}, "C6": {"Vzz_1e21_V_per_m2": 3.39, "asymmetry": 0.1}, "C7": {"Vzz_1e21_V_per_m2": 3.32, "asymmetry": 0.11}, "C8": {"Vzz_1e21_V_per_m2": 1.76, "asymmetry": 0.18}, "C9": {"Vzz_1e21_V_per_m2": 3.43, "asymmetry": 0.15}, "C10": {"Vzz_1e21_V_per_m2": 4.27, "asymmetry": 0.03}, "C11": {"Vzz_1e21_V_per_m2": 3.41, "asymmetry": 0.16}, "C12": {"Vzz_1e21_V_per_m2": 0.75, "asymmetry": 0.21}, "C13": {"Vzz_1e21_V_per_m2": 3.67, "asymmetry": 0.43}, "C14": {"Vzz_1e21_V_per_m2": 3.67, "asymmetry": 0.28}, "C15": {"Vzz_1e21_V_per_m2": 2.31, "asymmetry": 0.54}, "C16": {"Vzz_1e21_V_per_m2": 2.18, "asymmetry": 0.61}, "H1": {"Vzz_1e21_V_per_m2": 2.79, "asymmetry": 0.07, "isotope": "2H", "quadrupole_coupling_size_MHz": 0.193, "highest_NQR_line_MHz": 0.148}, "H2": {"Vzz_1e21_V_per_m2": 2.72, "asymmetry": 0.08, "isotope": "2H", "quadrupole_coupling_size_MHz": 0.188, "highest_NQR_line_MHz": 0.145}, "H3": {"Vzz_1e21_V_per_m2": 2.34, "asymmetry": 0.06, "isotope": "2H", "quadrupole_coupling_size_MHz": 0.162, "highest_NQR_line_MHz": 0.124}, "H4": {"Vzz_1e21_V_per_m2": 2.26, "asymmetry": 0.02, "isotope": "2H", "quadrupole_coupling_size_MHz": 0.156, "highest_NQR_line_MHz": 0.118}, "H5": {"Vzz_1e21_V_per_m2": 2.87, "asymmetry": 0.05, "isotope": "2H", "quadrupole_coupling_size_MHz": 0.198, "highest_NQR_line_MHz": 0.151}, "H6": {"Vzz_1e21_V_per_m2": 2.8, "asymmetry": 0.03, "isotope": "2H", "quadrupole_coupling_size_MHz": 0.193, "highest_NQR_line_MHz": 0.146}, "H7": {"Vzz_1e21_V_per_m2": 2.87, "asymmetry": 0.05, "isotope": "2H", "quadrupole_coupling_size_MHz": 0.198, "highest_NQR_line_MHz": 0.151}, "H8": {"Vzz_1e21_V_per_m2": 3.14, "asymmetry": 0.08, "isotope": "2H", "quadrupole_coupling_size_MHz": 0.217, "highest_NQR_line_MHz": 0.167}, "H9": {"Vzz_1e21_V_per_m2": 2.63, "asymmetry": 0.07, "isotope": "2H", "quadrupole_coupling_size_MHz": 0.182, "highest_NQR_line_MHz": 0.139}, "H10": {"Vzz_1e21_V_per_m2": 2.83, "asymmetry": 0.08, "isotope": "2H", "quadrupole_coupling_size_MHz": 0.195, "highest_NQR_line_MHz": 0.151}, "H11": {"Vzz_1e21_V_per_m2": 0.62, "asymmetry": 0.67, "isotope": "2H", "quadrupole_coupling_size_MHz": 0.043, "highest_NQR_line_MHz": 0.039}, "H12": {"Vzz_1e21_V_per_m2": 2.88, "asymmetry": 0.03, "isotope": "2H", "quadrupole_coupling_size_MHz": 0.199, "highest_NQR_line_MHz": 0.151}, "H13": {"Vzz_1e21_V_per_m2": 2.97, "asymmetry": 0.09, "isotope": "2H", "quadrupole_coupling_size_MHz": 0.205, "highest_NQR_line_MHz": 0.158}, "H14": {"Vzz_1e21_V_per_m2": 2.87, "asymmetry": 0.03, "isotope": "2H", "quadrupole_coupling_size_MHz": 0.198, "highest_NQR_line_MHz": 0.15}, "H15": {"Vzz_1e21_V_per_m2": 2.64, "asymmetry": 0.07, "isotope": "2H", "quadrupole_coupling_size_MHz": 0.182, "highest_NQR_line_MHz": 0.14}, "H16": {"Vzz_1e21_V_per_m2": 2.8, "asymmetry": 0.04, "isotope": "2H", "quadrupole_coupling_size_MHz": 0.194, "highest_NQR_line_MHz": 0.147}, "H17": {"Vzz_1e21_V_per_m2": 2.79, "asymmetry": 0.02, "isotope": "2H", "quadrupole_coupling_size_MHz": 0.193, "highest_NQR_line_MHz": 0.146}, "O1": {"Vzz_1e21_V_per_m2": 17.0, "asymmetry": 0.71, "isotope": "17O", "quadrupole_coupling_size_MHz": 10.5, "highest_NQR_line_MHz": 2.93}, "O2": {"Vzz_1e21_V_per_m2": 10.8, "asymmetry": 0.47, "isotope": "17O", "quadrupole_coupling_size_MHz": 6.66, "highest_NQR_line_MHz": 1.92}, "O3": {"Vzz_1e21_V_per_m2": 10.0, "asymmetry": 0.95, "isotope": "17O", "quadrupole_coupling_size_MHz": 6.22, "highest_NQR_line_MHz": 1.66}, "O4": {"Vzz_1e21_V_per_m2": -13.6, "asymmetry": 0.39, "isotope": "17O", "quadrupole_coupling_size_MHz": 8.44, "highest_NQR_line_MHz": 2.46}, "O5": {"Vzz_1e21_V_per_m2": -13.0, "asymmetry": 0.51, "isotope": "17O", "quadrupole_coupling_size_MHz": 8.03, "highest_NQR_line_MHz": 2.3}, "N": {"Vzz_1e21_V_per_m2": 2.61, "asymmetry": 0.64, "Vzz_axis": "along c (towards a neighbouring C)", "isotope": "14N", "quadrupole_coupling_size_MHz": 1.29, "highest_NQR_line_MHz": 1.18}}}, "ground_state": {"method": "r²SCAN+rVV10", "program": "dft", "energy_above_hull_meV_per_atom": 167, "magnetic_order": "none"}, "notes_on_the_results": {"notes": ["By Löwdin's projections, N's p orbital along the axis of Vzz holds 1.27 electrons, and the two across it 1.42 each on average. These counts move charge from anions to cations, so they compare only between sites with like neighbours, and to about 0.03 electron. In our tests an imbalance of under 0.2 electron followed the gradient poorly.", "Where the asymmetry is near 1, Vzz's sign and axis say little.", "The remaining notes are on the crystal's structure and ground state.", "Its volume ends 7% smaller than in the measured structure from which it began. The calculation leaves out thermal and zero-point expansion."]}, "run_times": {"this_property": ["r²SCAN+rVV10 single point with electric field gradients (78 atoms, 56 k-points): 33 s on 16 vCPUs (AMD EPYC).", "r²SCAN+rVV10 single point (78 atoms, 56 k-points): 49 s on 16 vCPUs (AMD EPYC).", "Together these used 22 vCPU-minutes."]}}